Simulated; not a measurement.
{"formula": "YAg3Te3", "space_group": "R-3", "property": "surface energy and band edges", "of": {"face": "(2 -1 -1 3)", "termination": "Ag, with 2 Ag at 0.27 Å beneath it as cut"}, "method": {"name": "r²SCAN+rVV10 on a slab", "program": "dft"}, "notes": ["The slab is bare and stoichiometric. A learned potential (PET-OMat) chose its cut and starting positions, from which r²SCAN+rVV10 relaxed it, with its middle held.", "The values leave out spin–orbit coupling.", "The remaining notes are on the crystal's structure and ground state.", "r²SCAN+rVV10 puts Cu's and Ag's filled d levels too high, so such a compound's gap is typically 0.6 to 1.1 eV too narrow, and can close.", "With spin–orbit coupling a gap in r²SCAN+rVV10 is usually too narrow, so it needn't be nearer the real one than the gap without."], "caution": "Some of these results are doubtful; see the notes after them.", "values": {"surface_energy_J_per_m2": null, "ionisation_energy_eV": null, "electron_affinity_eV": null}, "structure": {"cell": {"a": 7.726, "c": 21.998}, "sites": [["Ag", "18f", 0.0058, 0.3626, 0.3693], ["Y", "6c", 0, 0, 0.1677], ["Te", "18f", 0.0007, 0.3187, 0.5734]], "relaxed_in": "r²SCAN+rVV10", "starting_structure": "a calculated one from the Open Quantum Materials Database", "slab": {"atoms": 84, "thickness_A": 20.5, "surface_cell": {"a": 8.58, "b": 13.38, "gamma": 74.9}}}, "ground_state": {"method": "r²SCAN+rVV10", "program": "dft", "energy_above_hull_meV_per_atom": 11, "magnetic_order": "none"}, "notes_on_the_results": {"notes": ["More than 3.5 Å below the face, neighbouring atoms move 0.5 Å against each other as the slab relaxes, so it may no longer be a piece of this crystal. So its figures are unreliable, and none is given as a value.", "The cut breaks 5.4 Ag–Te (2.79 to 2.94 Å) and 3.6 Y–Te (3.08 to 3.10 Å) bonds per nm², besides 2.7 Ag–Ag (2.97 to 3.16 Å) contacts, for the two new faces together."], "on_the_method": {"known_error": "None applies, since it gives no value."}}, "run_times": {"this_property": ["The learned potential PET-OMat, first guess at the structure, which DFT may not use (14 atoms): 8 s on 4 vCPUs (Intel Xeon).", "The learned potential PET-OMat, screening and relaxations of candidate slabs, 3 runs (at most 128 atoms): from 1.9 min (1 face) to 11 min (15 faces) on 16 vCPUs (AMD EPYC), summing to 16 min.", "r²SCAN+rVV10 relaxation in a fixed cell, 8 runs (cell with vacuum): from 1.8 min (56 atoms, 4 k-points, 6 steps) to 4.5 min (84 atoms, 4 k-points, 10 steps) on 16 vCPUs (Intel Xeon), summing to 24 min.", "r²SCAN+rVV10 single point, 9 runs (cell with vacuum): from 34 s (56 atoms, 6 k-points) to 2.2 min (112 atoms, 3 k-points) on 16 vCPUs, summing to 11 min.", "r²SCAN+rVV10 single point, 3 runs (14 atoms): from 15 s (48 k-points) to 39 s (33 k-points) on 4 vCPUs (Intel Xeon), summing to 76 s.", "r²SCAN+rVV10 single point (84 atoms, 6 k-points, cell with vacuum): 4 s on one H100 GPU.", "r²SCAN+rVV10 single point with band energies, 4 runs (cell with vacuum): from 2.0 min (84 atoms, 6 k-points, bands at 17 k-points) to 7.5 min (112 atoms, 3 k-points, bands at 11 k-points) on 16 vCPUs, summing to 20 min.", "r²SCAN+rVV10 single point with band energies, 2 runs (14 atoms, bands at 1 k-point): 8 s (25 k-points) and 17 s (50 k-points) on 4 vCPUs (Intel Xeon).", "HSE06 single point with band energies (14 atoms, 50 k-points, bands at 2 k-points): 1.8 min on 16 vCPUs (Intel Xeon).", "HSE06 single point, 2 runs (2 k-points, cell with vacuum): 4.7 min (56 atoms) and 5.8 min (70 atoms) on 16 vCPUs (Intel Xeon).", "Together these used 22 vCPU-hours and 4 s of an H100.", "These runs were for 4 cuts of its faces together."]}}